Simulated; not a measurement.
{"formula": "Ca4Ta2O9", "space_group": "P2_1/c", "property": "point defect", "of": {"defect": "interstitial Ta"}, "method": {"name": "HSE06 supercell at one k-point, with the atoms held where r²SCAN left them after a search in PBEsol, and corrected for its size", "program": "VASP 6.6.1, with our DFT code for the band gap and the permittivities, and pydefect 0.10.1 for the correction"}, "notes": ["Charges from +5 to +1 were calculated, in a supercell of 120 atoms whose images lie 11.0 Å apart. There, at one mean-value k-point, away from Γ, VASP relaxed 15 defect structures with PBEsol, and then, with r²SCAN, the best at each charge that the defect held. A relaxation stops, often at its first step in the second functional, once it is predicted to gain under 4 meV more in the first or 8 meV in the second, and that gain is counted. One that runs out of steps may have up to 50 meV left. The size correction (after Kumagai and Oba) uses a static permittivity of 19 to 36 by axis.", "Each charge's spin was chosen at a k-point that splits degenerate levels, and in PBEsol unless another came close there, so a higher one may be the true one. Only its likeliest places were calculated, so a lower one may have been missed. Only the nearest neighbours are listed, so longer bonds may be left out.", "In such a compound of Ta, HSE06's gap may be too wide as well as too narrow, and the levels' depths err with it.", "The remaining notes are on the crystal's structure and ground state.", "In a wide-gap oxide of Ti, V, Nb, Ta, Mo or W, the gap in r²SCAN is typically 0 to 15% below the measured edge of absorption, by our tests."], "caution": "Some of these results are doubtful; see the notes after them.", "values": {"host_band_gap_eV": 5.58, "stable_charges": null, "transition_levels": [{"charges": "+5/+4", "above_valence_band_eV": 3.62, "below_conduction_band_eV": 1.96}, {"charges": "+4/+1", "above_valence_band_eV": null, "below_conduction_band_eV": null}, {"charges": "+1/0", "above_valence_band_eV": null, "below_conduction_band_eV": null}]}, "structure": {"cell": {"a": 9.807, "b": 5.519, "c": 17.046, "beta": 124.04}, "sites": [["Ca", "2a", 0, 0, 0], ["Ca", "2d", 0.5, 0, 0.5], ["Ca", "4e", 0.0463, 0.0196, 0.395], ["Ca", "4e", 0.2855, 0.5033, 0.7709], ["Ca", "4e", 0.3773, 0.0183, 0.0715], ["Ta", "4e", 0.174, 0.5079, 0.3358], ["Ta", "4e", 0.3322, 0.5105, 0.1641], ["O", "4e", 0.0458, 0.699, 0.7498], ["O", "4e", 0.1226, 0.6154, 0.4238], ["O", "4e", 0.172, 0.1702, 0.5533], ["O", "4e", 0.1979, 0.7039, 0.6293], ["O", "4e", 0.2236, 0.0923, 0.735], ["O", "4e", 0.2638, 0.2103, 0.4038], ["O", "4e", 0.378, 0.6783, 0.3987], ["O", "4e", 0.4434, 0.6183, 0.1069], ["O", "4e", 0.48, 0.2089, 0.2176]], "relaxed_in": "r²SCAN", "starting_structure": "a calculated one from the Materials Project"}, "ground_state": {"method": "r²SCAN", "program": "our DFT code", "energy_above_hull_meV_per_atom": 0, "magnetic_order": "none"}, "notes_on_the_results": {"notes": ["VASP then ran HSE06 on five of the defect's structures and on the perfect cell, with the atoms held. Those are the states that were stable in r²SCAN or might become so, with any other spin that lay lowest in PBEsol but that neither of the two could hold, and the hybrid hasn't tested any other charge. The valence-band top is the perfect cell's highest level, moved by r²SCAN's step from its k-point to the true top, and the gap of 5.6 eV is HSE06's by our DFT code. These values leave out spin–orbit coupling, which narrows the ground state's gap by 0.05 eV.", "The study in r²SCAN has these doubts. The closed shell at a charge of +3 came out unstable beside a stable open one, from whose structure it wasn't started. So a lower form or spin of it may have been missed, and its energy and levels aren't settled. No charge more negative than +1 was calculated. The defect may rearrange again to take more carriers, so which of those are stable isn't known. The hybrid ran only on its structures, so a level beside a charge of +3 and 0 isn't settled here either.", "As the Fermi level rises through the gap, the defect's charge seems to go from +5 to +4, then +1, then 0. (+5/+4) lies 3.62 eV above the valence-band top and 1.96 eV below the conduction-band bottom. (+4/+1) isn't settled, and came out 4.52 eV above the valence-band top and 1.06 eV below the conduction-band bottom. It takes more than one electron at once (negative U), and there the charge +3 lies 0.16 eV higher and +2 lies 0.14 eV higher. (+1/0) isn't settled: at a charge of 0, its electron might trap itself in so polar a crystal, and no distortion that would trap it was calculated. It isn't known whether the defect can turn negative.", "Counting from the valence-band top, the study from r²SCAN's energies, in the same gap, has (+5/+4) at 3.63 eV; (+4/+1) at 4.46 eV; (+1/0) not settled. Not all of that study's levels are settled.", "At a charge of +4, with one unpaired electron and 77% of the atoms' spin on one Ta, it has 5 O at 1.90 to 2.17 Å, and one Ca atom has moved 1.2 Å away from it. At a charge of +1, it has 3 O at 1.86 to 2.22 Å, and one O atom has moved 1.0 Å off its site. At a charge of +5, it has 5 O at 1.85 to 2.09 Å, and one Ca atom has moved 1.2 Å away from it.", "Where Ta has a partly filled d or f shell, its levels are less sure, since its structures and spins come from semilocal functionals, and a hybrid too can misplace such a shell. At a charge of +5 the correction for the cell's size is 1.9 eV. It takes the charge as a point, and hasn't been tested here at so high a charge, so what rests on that state is less sure than usual."], "on_the_method": {"known_error": "This sort of defect wasn't checked systematically, but donors' levels deeper than 0.1 eV were 0.3 eV from measured ones on average, and anion vacancies' 0.5 eV."}}, "run_times": {"this_property": ["Our DFT code, r²SCAN single point (60 atoms, 16 k-points): 13 s on 16 vCPUs (AMD EPYC).", "Our DFT code, HSE06 single point with band energies (60 atoms, 8 k-points, bands at 3 k-points): 5.3 min on 32 vCPUs (AMD EPYC).", "Our DFT code, r²SCAN single point with band energies (60 atoms, 30 k-points, bands at 4 k-points): 22 s on 16 vCPUs (AMD EPYC).", "Our DFT code, r²SCAN DFPT Γ-point phonons, permittivity and Born charges with their ground state (60 atoms, 16 k-points, further k-points of its own for the field's response): 6.3 min on 16 vCPUs (AMD EPYC).", "pydefect, finite-size charge corrections, 25 runs: 2 to 3 s each on 4 vCPUs (AMD EPYC), summing to 62 s.", "Its runs, timed or not, include those on the perfect crystal, and the semilocal search for the defect's structures."]}}